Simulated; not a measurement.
{"material": "ZrO2 with Te on 3.12% of the cation sites, stress-free", "series": ["ZrO2 with 1 X on cation sites, in a cell of 32 formula units, stress-free: the element X changes", "Fluorite oxides with 1 Te on cation sites, in a cell of 32 formula units, stress-free: the host changes", "ZrO2 with n Te on cation sites, in a cell of 32 formula units, stress-free: the number n changes"], "method": "Plane-wave PAW DFT in our DFT code, with static nuclei, in a neutral periodic cell of 32 formula units, Zr31TeO64. Structures were searched with the learned potential PET-MAD, which also proposed the steps, and relaxed on r²SCAN+rVV10's forces at the k-point (¼, ¼, ¼). Values in r²SCAN, PBEsol and LDA are each relaxed again in that functional, on its own lattice, and HSE06's are single points on the r²SCAN+rVV10 structures. Energies, gaps and charges are taken on four k-points that include Γ, after a search for lower electronic states, which also tries spin in the main method, and in the others if the gap is narrow. A gap is between the last filled and the first empty level there, a defect's included. The smooth cutoff is centred at 570 eV, or 510 eV in HSE06. The cell's edges are free and its angles held. The polar phase's long axis is a, its polar and spacer layers alternate along b, and its polar axis is c. Space groups are those of the pure oxides. The starting state was tested for a plateau by relaxing its atoms further, towards 0.001 eV/Å, and then its cell if they moved, and any fall of over 0.5 meV per formula unit was kept. The reversed states and any minimum on a route weren't tested so. The cations are in one fixed quasi-random arrangement. Coordinations are Hoppe's effective ones, with their weighted bond lengths. The dopants' and vacancies' sites aren't searched again in the reversed state, so it can differ in energy. Uniform reversal is a climbing elastic band on which the rows of anions along c are held in step, as is the ions' net shift along a and b. The atoms are otherwise free. A barrier is its top over the starting state. That top wasn't tested for a second unstable direction, so a lower way may lie beside it. The polarisation is half the charge that a reversal moves along c, by Berry phases. Those phases, and the images' and the reversed state's energies, are at (¼, ¼, ¼). The steepest slope is the field along c at which the band's own path would run downhill throughout. Nothing is relaxed in a field, so it only estimates the intrinsic coercive field. Real films switch by nuclei and moving walls, at lower fields. The free path holds no atoms, and its barrier depends on the cell's size. It was searched with PET-MAD, on which its way between the saddles rests. The other methods have only the saddle that is highest in the main one.", "known_errors": ["The checks against measurements give mean differences, for r²SCAN+rVV10 unless another method is named. Our marks were set beforehand. A value's is in brackets, and changes between compositions or stresses have to be within 50% of their size, with 80% going the right way.", "The polarisation by the tetragonal route, against spontaneous ones inferred from Y-doped HfO2 films: 12% off on 3 values (mark 20%). This met our marks.", "That polarisation, against √3 times the remanent one of (111) HfO2 films with Ce, Y or Zr: 2.1 times as large on 5 values (mark 20%); the changes are 46% off; 2 of 2 go the right way. This missed our marks. A remanent value counts only the part of a film that is polar and switches.", "The steepest slope of a uniform reversal's energy against its polarisation, on the route where it's least, against the coercive fields along c of (111) HfO2 films with Ce, Y or Zr: 7.7 times as large on 5 values (mark 50%). This missed our marks. Films switch by nuclei and moving walls.", "Barriers have no measured values. Other dopants weren't checked, nor the effects of vacancies or strain.", "VASP's r²SCAN+rVV10 differs by 4% on 22 barriers (of 74 meV per formula unit on average).", "In undoped crystals, on 24 barriers (of 106 meV per formula unit on average), the differences from the RPA are 5% for r²SCAN+rVV10, 7% for r²SCAN, 5% for PBEsol, 9% for LDA and 12% for HSE06.", "The free path is searched twice, the second time harder, and the lower sound one is kept. ", "Our DFT code warns that the Berry phases' mesh is coarse, but 2×2×4 k-points changed 15 polarisations by 0.3% at most.", "Another quasi-random arrangement of the dopants changed 48 uniform barriers by 11% on average, and 37 meV per formula unit at most."], "doubts": ["Some of these results are doubtful; see the notes after them."], "starting_state": {"r²SCAN+rVV10": {"a_b_c_A": [5.283, 5.068, 5.088], "volume_per_cation_site_A3": 34.05, "by_element": {"Te": {"coordination": 4.6, "bond_A": 2.064, "bader_charge_e": 2.48}, "Zr": {"coordination": 6.8, "bond_A": 2.148, "bader_charge_e": 2.69}, "O": {"coordination": 3.4, "bond_A": 2.145, "bader_charge_e": -1.34}}, "mean_anion_shifts_from_fluorite_A": {"tetragonal_along_a": 0.359, "polar_along_c": 0.284, "antipolar_along_c": 0.289}}, "gap_eV": {"r²SCAN+rVV10": 3.56, "HSE06": 4.46}}, "uniform_reversal": {"by the tetragonal structure": {"motion": "The threefold oxygens go back through their fluorite sites, and the same layers end polar.", "barrier_meV_per_formula_unit": {"r²SCAN+rVV10": 49.9, "r²SCAN": 48.9, "PBEsol": 47.0, "LDA": 43.4, "HSE06": 49.0}, "polarisation_uC_per_cm2": {"r²SCAN+rVV10": 51.7, "r²SCAN": 49.7, "PBEsol": 52.4, "LDA": 54.4}, "steepest_slope_as_a_field_there_and_back_MV_per_cm": {"r²SCAN+rVV10": [13.5, 13.5], "r²SCAN": [13.0, 13.0], "PBEsol": [13.3, 13.3], "LDA": [12.9, 12.9]}, "reversed_state's_energy_meV_per_formula_unit": {"r²SCAN+rVV10": 0.1, "r²SCAN": 0.1, "PBEsol": 0.2, "LDA": 0.2}, "r²SCAN+rVV10": {"band": "It began as a straight one by the undistorted tetragonal structure, since a band by way of the relaxed tetragonal minimum was higher.", "anions'_mean_travel_against_the_cations_A": 0.569, "effective_charge_of_an_anion_over_that_travel_e": -1.93, "images": {"charge_switched_uC_per_cm2": [0.0, 6.9, 13.2, 20.1, 28.7, 37.8, 51.7, 65.8, 74.7, 83.3, 90.1, 96.5, 103.4], "energy_meV_per_formula_unit": [0.0, 7.3, 24.1, 41.8, 50.0, 45.2, 41.9, 45.4, 50.0, 41.8, 24.2, 7.4, 0.1], "largest_force_left_eV_per_A": 0.07}}, "top": {"r²SCAN+rVV10": {"a_b_c_A": [5.246, 5.099, 5.103], "volume_per_cation_site_A3": 34.12, "by_element": {"Te": {"coordination": 4.6, "bond_A": 2.069, "bader_charge_e": 2.5}, "Zr": {"coordination": 6.4, "bond_A": 2.14, "bader_charge_e": 2.69}, "O": {"coordination": 3.2, "bond_A": 2.138, "bader_charge_e": -1.34}}, "mean_anion_shifts_from_fluorite_A": {"tetragonal_along_a": 0.299, "polar_along_c": -0.113, "antipolar_along_c": -0.085}}, "gap_eV": {"r²SCAN+rVV10": 3.68, "HSE06": 4.57}}}, "with the layers changing roles": {"motion": "The spacer layers turn polar as the polar ones turn into spacers. Halfway is the Pbcn structure, or the tetragonal one where the antipolar shift vanishes.", "barrier_meV_per_formula_unit": {"r²SCAN+rVV10": 114.1, "r²SCAN": 81.9, "PBEsol": 109.3, "HSE06": 62.8}, "HSE06_along_the_band": {"about": "The r²SCAN+rVV10 top is image 6, where the start is 0. HSE06 was run on each inner image whose r²SCAN+rVV10 energy over the start is positive and exceeds 80% of HSE06's at that top, and its highest counts as its top. Its own path wasn't relaxed.", "energy_by_image_meV_per_formula_unit": {"2": 35.3, "3": 58.2, "4": 62.7, "5": 54.8, "6": 50.1, "7": 55.4, "8": 62.8, "9": 58.0, "10": 35.0}}, "another_way": "In r²SCAN+rVV10 this band keeps an antipolar shift halfway, as the Pbcn structure does. A second band to the same state, begun by the tetragonal structure, has a barrier of 50.2 meV per formula unit. So this route's other values aren't for the lowest way to that state.", "polarisation_uC_per_cm2": {"r²SCAN+rVV10": 51.7, "r²SCAN": 49.7, "PBEsol": 52.5, "LDA": 54.4}, "steepest_slope_as_a_field_there_and_back_MV_per_cm": {"r²SCAN+rVV10": [16.8, 16.8], "r²SCAN": [14.1, 14.1], "PBEsol": [16.4, 16.4]}, "reversed_state's_energy_meV_per_formula_unit": {"r²SCAN+rVV10": 0.0, "r²SCAN": 0.0, "PBEsol": 0.0, "LDA": 0.0}, "no_field": "In LDA the band takes another way, or is too irregular for one.", "antipolar_shift_near_halfway_A": {"r²SCAN+rVV10": 0.35, "r²SCAN": 0.38, "PBEsol": 0.35, "LDA": 0.0}, "r²SCAN+rVV10": {"anions'_mean_travel_against_the_cations_A": 0.569, "effective_charge_of_an_anion_over_that_travel_e": -1.93, "images": {"charge_switched_uC_per_cm2": [0.0, 10.7, 23.1, 34.4, 44.1, 50.9, 51.7, 52.6, 59.5, 69.1, 80.4, 92.7, 103.4], "energy_meV_per_formula_unit": [0.0, 14.3, 53.6, 91.0, 110.2, 114.0, 114.3, 114.0, 110.0, 90.7, 53.2, 14.4, 0.0], "largest_force_left_eV_per_A": 0.07}}, "top": {"r²SCAN+rVV10": {"a_b_c_A": [5.655, 5.022, 5.203], "volume_per_cation_site_A3": 36.94, "by_element": {"Te": {"coordination": 5.9, "bond_A": 2.141, "bader_charge_e": 2.5}, "Zr": {"coordination": 5.8, "bond_A": 2.097, "bader_charge_e": 2.7}, "O": {"coordination": 2.9, "bond_A": 2.098, "bader_charge_e": -1.35}}, "mean_anion_shifts_from_fluorite_A": {"tetragonal_along_a": 0.544, "polar_along_c": 0.0, "antipolar_along_c": 0.354}}, "gap_eV": {"r²SCAN+rVV10": 3.41, "HSE06": 4.24}}}, "across the cation planes": {"motion": "The threefold oxygens go on through a plane of cations, by the Pbcm structure. That moves charge the opposite way to the other two routes.", "barrier_meV_per_formula_unit": {"r²SCAN+rVV10": 136.8, "r²SCAN": 148.3, "PBEsol": 140.3, "LDA": 137.7, "HSE06": 168.5}, "polarisation_uC_per_cm2": {"r²SCAN+rVV10": 68.0, "r²SCAN": 69.4, "PBEsol": 67.8, "LDA": 67.7}, "steepest_slope_as_a_field_there_and_back_MV_per_cm": {"r²SCAN+rVV10": [14.3, 15.1], "r²SCAN": [15.2, 16.2], "PBEsol": [15.0, 14.9], "LDA": [15.0, 14.8]}, "reversed_state's_energy_meV_per_formula_unit": {"r²SCAN+rVV10": 0.0, "r²SCAN": 0.0, "PBEsol": 0.0, "LDA": 0.0}, "r²SCAN+rVV10": {"anions'_mean_travel_against_the_cations_A": 0.703, "effective_charge_of_an_anion_over_that_travel_e": -2.06, "images": {"charge_switched_uC_per_cm2": [0.0, 8.2, 19.1, 33.3, 49.7, 67.6, 86.2, 103.0, 117.3, 127.8, 136.0], "energy_meV_per_formula_unit": [0.0, 8.6, 35.8, 78.9, 119.9, 136.7, 120.8, 79.5, 34.5, 8.5, 0.0], "largest_force_left_eV_per_A": 0.08}}, "top": {"r²SCAN+rVV10": {"a_b_c_A": [5.31, 5.012, 5.003], "volume_per_cation_site_A3": 33.29, "by_element": {"Te": {"coordination": 5.0, "bond_A": 2.096, "bader_charge_e": 2.48}, "Zr": {"coordination": 6.1, "bond_A": 2.127, "bader_charge_e": 2.68}, "O": {"coordination": 3.0, "bond_A": 2.113, "bader_charge_e": -1.33}}, "mean_anion_shifts_from_fluorite_A": {"tetragonal_along_a": 0.372, "polar_along_c": 0.631, "antipolar_along_c": 0.64}}, "gap_eV": {"r²SCAN+rVV10": 3.6, "HSE06": 4.47}}}}, "easiest_uniform_route": {"r²SCAN+rVV10": "by the tetragonal structure or with the layers changing roles (within 2 meV)", "note": "r²SCAN+rVV10 counts the second band with the layers changing roles. The other methods have only the first bands."}, "lowest_free_path_found": {"search": "PET-MAD relaxed 14 paths, towards 3 reversed states. The one that was kept, by its r²SCAN+rVV10 top, began as the route by the tetragonal structure, taken as a moving front. It has 2 high summits in PET-MAD, of which r²SCAN+rVV10 refined 1. No path began from the second, lower band with the layers changing roles, which might have led to a lower one.", "barrier_meV_per_formula_unit": {"r²SCAN+rVV10": 46.0, "r²SCAN": 45.4, "PBEsol": 44.0, "LDA": 38.9, "HSE06": 45.3}, "r²SCAN+rVV10": {"barrier_eV_per_cell": 1.47, "barrier_over_the_lowest_uniform_one": 0.92, "rows_of_oxygen_at_the_top": {"under a fifth of the way": 0, "on their way": 8, "over four fifths of the way": 0}}, "top": {"r²SCAN+rVV10": {"a_b_c_A": [5.24, 5.101, 5.102], "volume_per_cation_site_A3": 34.09, "by_element": {"Te": {"coordination": 4.3, "bond_A": 2.041, "bader_charge_e": 2.51}, "Zr": {"coordination": 6.4, "bond_A": 2.143, "bader_charge_e": 2.69}, "O": {"coordination": 3.2, "bond_A": 2.14, "bader_charge_e": -1.34}}, "mean_anion_shifts_from_fluorite_A": {"tetragonal_along_a": 0.297, "polar_along_c": -0.108, "antipolar_along_c": -0.078}}, "gap_eV": {"r²SCAN+rVV10": 3.71, "HSE06": 4.62}}}, "changes": {"from": "ZrO2, stress-free", "the barrier to uniform reversal by the tetragonal structure, in meV per formula unit": {"r²SCAN+rVV10": 7.7, "r²SCAN": 8.1, "PBEsol": 5.5, "LDA": 4.4, "HSE06": 7.9, "methods_agree_on_the_sign": "yes"}, "the barrier to uniform reversal with the layers changing roles, in meV per formula unit": {"r²SCAN+rVV10": 5.0, "r²SCAN": 2.7, "PBEsol": 1.3, "HSE06": 3.3, "methods_agree_on_the_sign": "too close to tell among these, but there is no value in LDA", "note": "The other case's record lists a doubt on this."}, "the barrier to uniform reversal across the cation planes, in meV per formula unit": {"r²SCAN+rVV10": 7.7, "r²SCAN": 5.9, "PBEsol": 5.5, "LDA": 7.0, "HSE06": 4.7, "methods_agree_on_the_sign": "yes"}, "the barrier on the lowest free path found, in meV per formula unit": {"r²SCAN+rVV10": 3.8, "r²SCAN": 4.6, "PBEsol": 2.4, "LDA": 0.6, "HSE06": 4.4, "methods_agree_on_the_sign": "too close to tell", "note": "The two paths differ in kind, as only one has its rows in step at its top."}, "the polarisation that reverses by the tetragonal structure, in μC/cm²": {"r²SCAN+rVV10": -2.0, "r²SCAN": -2.0, "PBEsol": -2.1, "LDA": -2.0, "methods_agree_on_the_sign": "yes"}, "the polarisation that reverses across the cation planes, in μC/cm²": {"r²SCAN+rVV10": 1.5, "r²SCAN": 1.6, "PBEsol": 1.6, "LDA": 1.6, "methods_agree_on_the_sign": "yes"}}, "r²SCAN+rVV10_structure_at_the_top_by_the_tetragonal_structure": {"cell_A": [[10.492, 0.0, 0.0], [0.0, 10.197, 0.0], [0.0, 0.0, 10.205]], "fractional_positions": {"Te": "0.9791 0.9881 0.0307", "Zr": "0.9950 0.0034 0.5262; 0.0112 0.2476 0.2753; 0.0081 0.2450 0.7779; 0.9935 0.5037 0.0232; 0.9961 0.4986 0.5265; 0.0071 0.7416 0.2832; 0.0073 0.7461 0.7704; 0.2567 0.0050 0.2763; 0.2578 0.0080 0.7800; 0.2435 0.2483 0.0242; 0.2453 0.2469 0.5269; 0.2565 0.5028 0.2746; 0.2565 0.5038 0.7765; 0.2431 0.7489 0.0229; 0.2465 0.7490 0.5261; 0.4959 0.0030 0.0264; 0.4928 0.0035 0.5259; 0.5048 0.2485 0.2742; 0.5069 0.2492 0.7778; 0.4941 0.5029 0.0268; 0.4941 0.5038 0.5259; 0.5062 0.7464 0.2765; 0.5054 0.7505 0.7756; 0.7532 0.0094 0.2818; 0.7522 0.0039 0.7730; 0.7451 0.2482 0.0264; 0.7447 0.2495 0.5256; 0.7572 0.5031 0.2758; 0.7547 0.4999 0.7734; 0.7411 0.7430 0.0215; 0.7455 0.7482 0.5259", "O": "0.1529 0.1302 0.1578; 0.1030 0.1169 0.3995; 0.1479 0.1132 0.6437; 0.1180 0.1297 0.8909; 0.0888 0.3685 0.1332; 0.1623 0.3627 0.3823; 0.0910 0.3598 0.6319; 0.1573 0.3743 0.8870; 0.1478 0.6207 0.1482; 0.1049 0.6142 0.3990; 0.1484 0.6174 0.6473; 0.1006 0.6230 0.8975; 0.0819 0.8600 0.1323; 0.1614 0.8608 0.3792; 0.0886 0.8587 0.6266; 0.1599 0.8643 0.8775; 0.3988 0.1313 0.1480; 0.3539 0.1329 0.3980; 0.3977 0.1350 0.6477; 0.3597 0.1355 0.8990; 0.3414 0.3870 0.1332; 0.4115 0.3878 0.3827; 0.3399 0.3888 0.6324; 0.4094 0.3892 0.8820; 0.3972 0.6330 0.1477; 0.3537 0.6324 0.3975; 0.3985 0.6347 0.6472; 0.3520 0.6342 0.8975; 0.3346 0.8897 0.1295; 0.4108 0.8875 0.3817; 0.3399 0.8895 0.6316; 0.4093 0.8889 0.8819; 0.6455 0.1176 0.1480; 0.6030 0.1188 0.3977; 0.6466 0.1210 0.6479; 0.6041 0.1192 0.8982; 0.5895 0.3617 0.1302; 0.6613 0.3632 0.3804; 0.5914 0.3668 0.6332; 0.6585 0.3647 0.8824; 0.6465 0.6163 0.1476; 0.6044 0.6186 0.3982; 0.6482 0.6214 0.6484; 0.6010 0.6214 0.8989; 0.5875 0.8599 0.1309; 0.6604 0.8639 0.3826; 0.5916 0.8673 0.6330; 0.6579 0.8651 0.8819; 0.8896 0.1408 0.1551; 0.8532 0.1316 0.4030; 0.8975 0.1306 0.6490; 0.8507 0.1306 0.8952; 0.8371 0.3952 0.1272; 0.9110 0.3874 0.3806; 0.8408 0.3868 0.6306; 0.9089 0.3836 0.8819; 0.8964 0.6402 0.1465; 0.8549 0.6326 0.3985; 0.8985 0.6289 0.6474; 0.8492 0.6263 0.8977; 0.8335 0.8998 0.1244; 0.9091 0.8871 0.3808; 0.8421 0.8833 0.6377; 0.9042 0.8746 0.8894"}}, "notes_on_the_results": {"doubts": ["In LDA the band with the layers changing roles settled on another way than in r²SCAN+rVV10, so its top (43.5 meV per formula unit) isn't counted as this route's barrier.", "In r²SCAN+rVV10 the band with the layers changing roles turns sharply at its highest image, which thus wasn't climbing when the band ended. So that barrier is only that image's height, and may be no saddle's."]}, "run_times": ["tighter r²SCAN+rVV10 relaxations of the phases in our DFT code, 4 runs (96 atoms): 53 to 183 s each on 8 vCPUs (AMD EPYC, Intel Xeon).", "one route's r²SCAN+rVV10 relaxations and elastic bands in our DFT code, with starts and steps from PET-MAD, 5 runs (96 atoms): 443 to 986 s each on 8 vCPUs (AMD EPYC).", "a search for paths with PET-MAD, and its r²SCAN+rVV10 saddles in our DFT code, 2 runs (96 atoms): 847 to 1,242 s each on 16 vCPUs (AMD EPYC).", "r²SCAN+rVV10 single points in our DFT code, with a search for lower electronic states and Bader charges (96 atoms): 1,083 s on 8 vCPUs (AMD EPYC).", "the phases, bands and saddle relaxed again in r²SCAN, in our DFT code, with steps from PET-MAD (96 atoms): 1,235 s on 8 vCPUs (AMD EPYC).", "tighter r²SCAN relaxations of the phases in our DFT code (96 atoms): 343 s on 8 vCPUs (AMD EPYC 9755).", "r²SCAN single points in our DFT code, with a search for lower electronic states (96 atoms): 802 s on 8 vCPUs (AMD EPYC 9755).", "the phases, bands and saddle relaxed again in PBEsol, in our DFT code, with steps from PET-MAD (96 atoms): 1,034 s on 8 vCPUs (AMD EPYC).", "tighter PBEsol relaxations of the phases in our DFT code (96 atoms): 219 s on 8 vCPUs (AMD EPYC 9755).", "PBEsol single points in our DFT code, with a search for lower electronic states (96 atoms): 201 s on 8 vCPUs (AMD EPYC 9755).", "the phases, bands and saddle relaxed again in LDA, in our DFT code, with steps from PET-MAD (96 atoms): 1,388 s on 8 vCPUs (AMD EPYC).", "tighter LDA relaxations of the phases in our DFT code (96 atoms): 173 s on 8 vCPUs (AMD EPYC 9755).", "LDA single points in our DFT code, with a search for lower electronic states (96 atoms): 197 s on 8 vCPUs (AMD EPYC 9755).", "HSE06 single points in our DFT code, with a search for lower electronic states, 2 runs (96 atoms): 55 to 61 s each on one H100.", "r²SCAN+rVV10 single points in our DFT code, with a search for lower electronic states and Berry phases (96 atoms): 1,652 s on 8 vCPUs (AMD EPYC).", "r²SCAN single points in our DFT code, with a search for lower electronic states and Berry phases (96 atoms): 2,714 s on 8 vCPUs (AMD EPYC 9755).", "PBEsol single points in our DFT code, with a search for lower electronic states and Berry phases (96 atoms): 639 s on 8 vCPUs (AMD EPYC 9755).", "LDA single points in our DFT code, with a search for lower electronic states and Berry phases (96 atoms): 573 s on 8 vCPUs (AMD EPYC 9755).", "r²SCAN+rVV10 single points in our DFT code, with a search for lower electronic states (96 atoms): 186 s on 16 vCPUs (Intel Xeon)."]}